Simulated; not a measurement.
{"formula": "Cr4SnTe8", "space_group": "R-3m", "property": "relaxed structure and formation energy", "method": {"name": "r²SCAN+rVV10", "program": "dft"}, "notes": ["A learned potential took the relaxation's first steps, and DFT finished it. No distortion of lower symmetry was looked for, except any that an order of spins or orbitals brings, so the crystal may be unstable against one.", "The values with spin–orbit coupling rest on a further run, with no atom moved and the spins started along c. All the others leave it out.", "The hull is built from a list of measured and predicted phases of these elements, in the same method. Most of those were relaxed by a learned potential and then loosely by DFT, which in a few left the potential's cell as it was.", "In our tests the cohesive energies of 22 transition metals missed by 0.4 eV per atom on average, and a compound carries its elements' errors in proportion.", "The states at the Fermi level are averaged over about 0.1 eV.", "A label such as Cr1 counts that element's sites, in the structure's order.", "The formation energy is relative to antiferromagnetic bcc Cr, grey Sn and trigonal Te.", "Our list of phases has no other structure of this formula, so none was compared.", "r²SCAN+rVV10 can give a metal moments that are too large, or that the real one lacks, and can choose the wrong order."], "values": {"formation_energy_eV_per_atom": -0.342, "energy_above_hull_meV_per_atom": 56, "cohesive_energy_eV_per_atom": 3.3, "band_gap_eV": 0.0, "states_at_fermi_level_per_eV_per_atom": 0.37, "unenhanced_sommerfeld_coefficient_mJ_per_K2_per_mol_of_atoms": 0.86, "density_g_per_cm3": 5.99, "volume_Å3_per_atom": 28.73, "magnetic_order": "ferromagnetic", "kind_of_order_is_decided_in_this_method": true, "net_moment_μB_per_formula_unit": 10.95, "formation_energy_with_spin_orbit_eV_per_atom": -0.345, "band_gap_with_spin_orbit_eV": 0.0, "states_at_fermi_level_with_spin_orbit_per_eV_per_atom": 0.32, "dimensions_of_bonding": 3, "is_polar": false, "nearest_neighbours_Å": {"Cr–Te": 2.72, "Sn–Te": 3.03}, "neighbours": {"Cr1": "6 Te at 2.72 Å [CrTe₆ octahedron]", "Cr2": "6 Te (4 at 2.72 and 2 at 2.75 Å) [CrTe₆ octahedron]", "Sn": "6 Te at 3.03 Å [SnTe₆ octahedron, angles 80 to 100°]", "Te1": "3 Cr at 2.75 Å", "Te2": "3 Cr at 2.72 Å and 1 Sn at 3.03 Å"}, "shortest_distances_of_other_pairs_Å": {"Cr–Cr": 3.87}, "lowest_mixture_of_other_formulas": [{"formula": "Cr5Te8", "space_group": "C2/m", "share_of_atoms": 0.8, "formation_energy_eV_per_atom": -0.442, "structure_is_from": "the Materials Project"}, {"formula": "Sn3Te4", "space_group": "R-3m", "share_of_atoms": 0.179, "formation_energy_eV_per_atom": -0.252, "structure_is_from": "Alexandria"}, {"formula": "Te", "share_of_atoms": 0.021}], "energy_above_that_mixture_meV_per_atom": 56}, "structure": {"cell": {"a": 7.747, "c": 21.558}, "sites": [["Cr", "3a", 0, 0, 0], ["Cr", "9e", 0.5, 0, 0], ["Sn", "3b", 0, 0, 0.5], ["Te", "6c", 0, 0, 0.259], ["Te", "18h", 0.1671, 0.8329, 0.5947]], "relaxed_in": "r²SCAN+rVV10", "before_relaxation": {"source": "a calculated one from the Alexandria database", "space_group": "R-3m", "cell": {"a": 7.724, "c": 22.637}, "sites": [["Cr", "3a", 0, 0, 0], ["Cr", "9e", 0.5, 0, 0], ["Sn", "3b", 0, 0, 0.5], ["Te", "6c", 0, 0, 0.2631], ["Te", "18h", 0.1657, 0.8343, 0.5975]]}}, "notes_on_the_results": {"notes": ["Through its 6 Te, Cr1 shares edges with 6 Cr, and corners with 6 Sn. Through its 6 Te, Cr2 shares edges with 6 Cr and 2 Sn. Through its 6 Te, Sn shares edges with 6 Cr, and corners with 6 Cr."], "on_the_method": {"known_error": "On compounds with a large volume per atom in our tests, it missed measured formation enthalpies by 0.06 eV per atom and volumes by 1.7% on average. Its competing phases and elements may have used any of our builds. Put on one zero, their energies agreed within 0.13 meV per atom in nine of ten, but about one magnetic run in fifty ended in another state."}}, "run_times": {"relaxation_and_ground_state": ["The learned potential PET-OMat, first guess at the structure, which DFT may not use (13 atoms): 8 s on 4 vCPUs (Intel Xeon).", "r²SCAN+rVV10 single point (13 atoms, 25 k-points, spin-polarised): 14 s on 4 vCPUs (AMD EPYC).", "r²SCAN+rVV10 single point, 17 runs (spin-polarised): from 6 s (13 atoms, 98 k-points, light settings) to 3.3 min (52 atoms, 64 k-points, light settings) on 16 vCPUs, summing to 7.0 min.", "r²SCAN+rVV10 relaxation, 3 runs (spin-polarised): from 20 s (13 atoms, 100 k-points, 6 steps) to 42 s (26 atoms, 50 k-points, 6 steps) on 16 vCPUs, summing to 88 s.", "r²SCAN+rVV10 single point with band energies (13 atoms, 400 k-points, bands at 90 k-points, spin-polarised): 1.7 min on 16 vCPUs (Intel Xeon).", "r²SCAN+rVV10 single point with density of states (13 atoms, 4×4×4 k-mesh, 8×8×8 k-mesh for the density of states, spin-polarised): 19 s on 16 vCPUs (AMD EPYC).", "r²SCAN+rVV10+SOC single point with density of states (13 atoms, 4×4×4 k-mesh, 8×8×8 k-mesh for the density of states): 53 s on 16 vCPUs (AMD EPYC).", "Together these used 3.1 vCPU-hours."]}}